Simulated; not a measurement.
{"formula": "HfNi2Ir", "space_group": "P4/mmm", "property": "orbital make-up of the electronic states", "method": {"name": "r²SCAN, with Löwdin's projections of the states", "program": "our DFT code", "known_error": "In our tests on 61 crystals, our DFT code and VASP agreed within 0.05 eV on a centre and 1 point on a share nine times in ten, but another choice of orbitals often changes a share by 10 to 60% of itself, and typically moves a centre by 0.1 eV, or by 0.3 for an early metal's d and 0.7 for a metal's p."}, "notes": ["Our DFT code projects the states on free atoms' orbitals, made orthogonal by Löwdin's method, and our own script averages over energy, so counts and shares are approximate.", "A shell's centre is the mean energy of the middle 80% of its filled states, over all its element's atoms, and its marks are the means around their 10% and 90% points. Its count includes its share of the bonds, so a formally empty shell has one too.", "Energies are from the Fermi level, and states are counted down to −12 eV, or −17 for Hf 5d. A shell may have gaps between its marks, so its centre is a mean and needn't be a level. Weight in a distant band can pull a mark far out, and the centre too.", "Densities of states are of both spins, and are converged to about 5%, except beside narrow peaks and in dips. Those at the Fermi level are averaged over about 0.1 eV, so beside a steep edge they take in its tail.", "The rest of the states lies in shells that aren't named, such as most elements' outer s, or in no orbital, as between the atoms. Most metals' empty p shells aren't projected on, so their neighbours' counts and shares take in part of that weight.", "These states are calculated without spin–orbit coupling, which would split Hf 5d and Ir 5d."], "caution": "The crystal's structure or ground state is in some doubt; see the notes after the results.", "values": {"filled_shells": {"Hf 5d": {"electrons_per_atom": 3.2, "centre_eV": -3.3, "lower_mark_eV": -5.4, "upper_mark_eV": -1.0}, "Ni 3d": {"electrons_per_atom": 8.8, "centre_eV": -1.92, "lower_mark_eV": -3.8, "upper_mark_eV": -0.7}, "Ir 5d": {"electrons_per_atom": 8.1, "centre_eV": -3.07, "lower_mark_eV": -5.0, "upper_mark_eV": -0.8}}, "states_at_the_fermi_level_per_eV_per_atom": 0.65, "mean_states_per_eV_per_atom_in_ranges_from_the_fermi_level": {"−1.5 to 0 eV": 1.47, "−0.3 to 0 eV": 0.65, "0 to 0.3 eV": 0.53, "0 to 1.5 eV": 0.32}, "shares_at_the_fermi_level_percent": {"Ni 3d": 66, "Ir 5d": 21, "Hf 5d": 5, "the rest": 7}, "states_at_the_fermi_level_per_eV_per_atom_of_its_element": {"Hf 5d": 0.14, "Ni 3d": 0.86, "Ir 5d": 0.55}}, "structure": {"cell": {"a": 3.786, "c": 3.805}, "sites": [["Hf", "1a", 0, 0, 0], ["Ni", "2e", 0, 0.5, 0.5], ["Ir", "1c", 0.5, 0.5, 0]], "relaxed_in": "r²SCAN", "starting_structure": "a calculated one from the Alexandria database"}, "ground_state": {"method": "r²SCAN", "program": "our DFT code", "energy_above_hull_meV_per_atom": 0, "magnetic_order": "ferromagnetic"}, "notes_on_the_results": {"notes": ["Within 1.5 eV of the Fermi level the density of states, per eV and atom and averaged over about 0.1 eV, is highest (2.59) at the lower end of that range. Within 1.5 eV of the Fermi level it is lowest (0.10) at +0.65 eV.", "The remaining notes are on the crystal's structure and ground state.", "DFT often gives a metal weak moments that the real one lacks, so this one's may not be real."]}, "run_times": {"this_property": ["Our DFT code, r²SCAN single point with density of states (4 atoms, 9×9×9 k-mesh, 17×17×17 k-mesh for the density of states, spin-polarised): 74 s on 4 vCPUs (Intel Xeon)."]}}